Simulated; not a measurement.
{"formula": "InAl3As4", "space_group": "P-43m", "property": "a dopant's or impurity's charge states, levels and formation energy", "of": {"defect": "Ce on Al's site"}, "series": ["Guests on Al's site in InAl3As4 (P-43m)", "Ce on Al's site in different crystals"], "results": {"r²SCAN": {"method": {"name": "r²SCAN supercell at one k-point, searched from several starting structures in PBEsol, corrected for its size, and set against HSE06's band edges, with the energies of the states that are stable or nearly so from a larger supercell of 96 atoms", "program": "VASP 6.6.1 for the supercells and the alignment of the band edges, and our DFT code for the host's permittivities, gap in HSE06 and competing phases, with our own scripts for the search, the relaxations and the size correction", "known_error": "Levels of a 4f shell weren't checked against measurement. In r²SCAN, Eu's lay 1.1 and 2.9 eV nearer the valence band, in two crystals, than an empirical model of spectra puts them. Formation energies were checked only for 8 interstitial 3d metals in Si, and were 0.43 eV (16%) from measured ones on average, and mostly too low.", "formation_energies": "They are VASP's, all lowered by 0.03 eV, which is our DFT code's difference from it on single points at a charge of 0, each with its own elements. That is because VASP's PAW files here are lighter."}, "values": {"host_band_gap_in_HSE06_eV": 2.15, "stable_charges": [1, 0], "transition_levels": [{"charges": "+1/0", "above_valence_band_eV": 0.24, "below_conduction_band_eV": 1.91}], "formation_energy_with_fermi_level_at_valence_band_top_eV": {"+2": 2.54, "+1": 2.1, "0": 2.34, "-1": 4.71, "-2": 7.34}, "formation_energy_with_fermi_level_in_mid_gap_eV": 2.34, "growth_for_these_energies": {"favours_the_defect": "most", "chemical_potentials_from_elements_at_0_K_eV": {"Ce": -2.76, "Al": -0.47}, "in_equilibrium_with": ["the phases into which the crystal would decompose, in its place", "solid AlAs from the Materials Project", "solid CeAs from the Materials Project"]}, "unpaired_electrons": {"+1": 0, "0": 1}}, "bader_charges": {"method": "Bader's partition of r²SCAN's density in our DFT code, on VASP's structures and spins, in units of e. They are usually much smaller than formal charges.", "by_the_cell's_charge": {"+1": {"guest": 1.67, "atom_that_it_replaces": 2.09, "nearest_neighbours": [{"element": "As", "count": 4, "mean_charge": -1.55, "in_the_perfect_crystal": -1.78}]}, "0": {"guest": 1.65, "atom_that_it_replaces": 2.09, "nearest_neighbours": [{"element": "As", "count": 4, "mean_charge": -1.69, "in_the_perfect_crystal": -1.78}]}}}, "second_code": {"method": "Our DFT code repeated the stable states in r²SCAN as single points on VASP's structures and spins, with its own PAW files and its own energies of the elements. It then searched each for a lower electronic state, with the spin free and the atoms held. The structures, the band edges, any change in a larger supercell and any hydrogen-like estimate are taken from the first calculation, so those aren't checked.", "levels_above_valence_band": {"(+1/0)": {"VASP_eV": 0.24, "dft_eV": 0.19, "difference_as_percent_of_the_gap": -2.1}}, "formation_energy_from_the_elements_in_mid_gap": {"VASP_eV": 0.08, "dft_eV": 0.05}, "search_by_charge": {"+1": "It found no state more than 0.05 eV lower.", "0": "It found no state more than 0.05 eV lower."}}, "g0w0": {"method": "Our DFT code ran G₀W₀ from r²SCAN, without spin–orbit coupling, on the host's own cell, with a k-mesh of 3×3×3, and on the defect's closed shells, with the supercell's 48 sites and one k-point. A closed shell's quasiparticle gives the level with the atoms held, and our own code corrects that for the cell's size, taking its charge as a point. VASP's energy of the relaxation that follows is added where an electron leaves, and subtracted where one arrives. A level that takes several electrons at once is the mean of its steps. These levels weren't converged in the cell's size or checked against measurements, and a d or f level can depend strongly on the functional from which G₀W₀ starts.", "host's_gap_eV": 2.34, "levels": {"(+1/0)": {"r²SCAN's_level_as_percent_of_HSE06's_gap": 11, "doubt": "Our DFT code warned of this quasiparticle, or it mixes several of r²SCAN's orbitals.", "G₀W₀'s_level_above_its_valence_band_eV": 0.43, "as_percent_of_its_gap": 19, "steps": [{"from_charge": 1, "to_charge": 0, "G₀W₀'s_level_with_the_atoms_held_eV": 0.67, "r²SCAN's_relaxation_energy_eV": 0.27, "change_in_a_larger_supercell_eV": 0.04}]}}}}, "HSE06": {"method": {"name": "HSE06 supercell at one k-point, with the atoms relaxed from where r²SCAN left them after a search in PBEsol, and corrected for its size, with r²SCAN's changes of energy in a larger supercell of 96 atoms", "program": "Our DFT code, after the semilocal runs in VASP 6.6.1, with our own scripts for the search, the relaxations and the size correction", "known_error": "Levels of a 4f shell weren't checked against measurement. In r²SCAN, Eu's lay 1.1 and 2.9 eV nearer the valence band, in two crystals, than an empirical model of spectra puts them."}, "values": {"host_band_gap_eV": 2.15, "stable_charges": [0], "transition_levels": []}}, "DD-RSH-CAM": {"method": {"name": "DD-RSH-CAM supercell at one k-point, with the atoms relaxed from where r²SCAN left them after a search in PBEsol, and corrected for its size, with r²SCAN's changes of energy in a larger supercell of 96 atoms", "program": "Our DFT code, after the semilocal runs in VASP 6.6.1, with our own scripts for the search, the relaxations and the size correction", "known_error": "Levels of a 4f shell weren't checked against measurement. In r²SCAN, Eu's lay 1.1 and 2.9 eV nearer the valence band, in two crystals, than an empirical model of spectra puts them."}, "values": {"host_band_gap_eV": 2.26, "stable_charges": [0], "transition_levels": []}}}, "formation_energy_from_the_elements_in_mid_gap": {"about": "The guest comes from its element at 0 K, and any atom that it replaces returns to its own, so no compound limits their chemical potentials. The Fermi level is in the middle of HSE06's gap, and each method has its own lowest charge there. The elements have r²SCAN's structures and magnetic orders in each method, but for weak moments and moves worth under 0.05 eV, and any change that r²SCAN found in a larger supercell is added in each. Unless it's noted otherwise, the r²SCAN and rev-vdW-DF2 values are VASP's, shifted by our DFT code's difference from it on single points in r²SCAN. The HSE06 value comes from the same code and supercells as its levels, with no dispersion forces. The rev-vdW-DF2 value comes from single points in VASP on r²SCAN's structures and spins, at each charge within 0.5 eV of the lowest in r²SCAN. HSE06's and rev-vdW-DF2's formation energies haven't been checked against measurements. HSE06's value rests on elemental Ce, and a hybrid is poorly suited to a metal with partly filled d bands.", "r²SCAN": {"program": "VASP, shifted towards our DFT code", "charge": 0, "energy_eV": 0.05}, "HSE06": {"program": "our DFT code", "charge": 0, "energy_eV": -0.72, "by_charge_with_fermi_level_at_valence_band_top_eV": {"0": -0.72}}, "rev-vdW-DF2": {"program": "VASP, shifted towards our DFT code", "charge": 0, "energy_eV": 0.87}, "agreement": {"on_the_sign": "they disagree", "spread_eV": 1.59, "spread_as_percent_of_the_mean_size": 291}}, "explaining_quantities": {"about": "These are for the first supercell, and the charges that came out stable, except those whose energy is only an estimate. Each functional relaxes from the last one's structure, and stops once it's predicted to gain under 8 meV more (16 in r²SCAN, after its first step), so distances may be a few hundredths of an Å off its own minimum, or still the last one's. One k-point can split bonds that should be equal, by as much as 6% for a soft centre in a narrow gap, and so a splitting of that size doesn't show a real distortion. A guest's move off its site may be false too. Orbitals are Kohn–Sham ones at the supercell's one k-point, which misses the band edges, and count from that functional's own valence-band top with no correction for the cell's charge, so they aren't transition levels. The nearest atoms needn't all be bonded.", "host_band_edges_on_r²SCAN's_structure_with_the_mean_potentials_aligned": {"r²SCAN": {"valence_band_top_eV": 0.0, "conduction_band_bottom_eV": 1.87}, "HSE06": {"valence_band_top_eV": -0.21, "conduction_band_bottom_eV": 1.94}}, "host_static_permittivity_in_r²SCAN_principal_values": [11.2, 11.2, 11.2], "r²SCAN": {"moments_and_shares": "within VASP's atomic spheres", "nearest_atoms_of_the_replaced_atom_Å": {"As": [2.47, 2.47, 2.47, 2.47]}, "by_charge": {"+1": {"nearest_atoms_Å": {"As": [2.73, 2.74, 2.75, 3.06]}, "guest_off_its_site_Å": 0.83, "largest_move_of_a_host_atom_Å": 0.47, "the_cell's_moment_μB": 0, "highest_filled_orbital": {"eV": -0.35, "percent_on_the_guest": 24}, "lowest_empty_orbital": {"eV": 0.36, "percent_on_the_guest": 98}}, "0": {"nearest_atoms_Å": {"As": [2.83, 2.84, 2.85, 2.86]}, "guest_off_its_site_Å": 0.1, "largest_move_of_a_host_atom_Å": 0.42, "the_cell's_moment_μB": 1, "moment_on_the_guest_μB": 0.97, "highest_filled_orbital": {"eV": 0.54, "percent_on_the_guest": 97}, "lowest_empty_orbital": {"eV": 1.49, "percent_on_the_guest": 100}}}}, "HSE06": {"moments_and_shares": "Hirshfeld's and Voronoi's, in our DFT code", "nearest_atoms_of_the_replaced_atom_Å": {"As": [2.47, 2.47, 2.47, 2.47]}, "by_charge": {"0": {"nearest_atoms_Å": {"As": [2.83, 2.83, 2.84, 2.84]}, "guest_off_its_site_Å": 0.09, "largest_move_of_a_host_atom_Å": 0.4, "the_cell's_moment_μB": 1, "moment_on_the_guest_μB": 1.01, "highest_filled_orbital": {"eV": -0.31, "percent_on_the_guest": 6}, "lowest_empty_orbital": {"eV": 2.44, "percent_on_the_guest": 8}}}}, "DD-RSH-CAM": {"moments_and_shares": "Hirshfeld's and Voronoi's, in our DFT code", "nearest_atoms_of_the_replaced_atom_Å": {"As": [2.47, 2.47, 2.47, 2.47]}, "by_charge": {"0": {"nearest_atoms_Å": {"As": [2.82, 2.82, 2.83, 2.83]}, "guest_off_its_site_Å": 0.09, "largest_move_of_a_host_atom_Å": 0.41, "the_cell's_moment_μB": 1, "moment_on_the_guest_μB": 1.02, "highest_filled_orbital": {"eV": -0.32, "percent_on_the_guest": 6}, "lowest_empty_orbital": {"eV": 2.53, "percent_on_the_guest": 8}}}}}, "structure": {"host": {"relaxed_in": "r²SCAN", "relaxed_by": "our DFT code", "cell": {"a": 5.781}, "sites": [["In", "1a", 0, 0, 0], ["Al", "3c", 0, 0.5, 0.5], ["As", "4e", 0.2605, 0.2605, 0.2605]], "starting_structure": "an ordered model of a disordered alloy, made by putting other elements into a structure from the Materials Project or the Crystallography Open Database and relaxing it with the learned potential PET-OMat"}, "defect_in_r²SCAN": {"supercell_vectors_Å": [[-5.781, -5.781, 5.781], [-5.781, 5.781, 5.781], [-5.781, 0.0, -11.561]], "the_16_nearest_atoms_from_the_guest_by_charge_Å": {"+1": [["As", -1.27, 1.13, -2.14], ["As", -1.26, -2.15, 1.15], ["As", 2.31, 1.05, 1.07], ["As", 1.89, -1.72, -1.68], ["In", 0.58, 2.48, 2.48], ["Al", -2.5, 2.53, -0.51], ["Al", -2.52, -0.52, 2.53], ["As", -3.75, 0.93, 0.93], ["As", -1.03, 0.93, 3.86], ["As", -1.04, 3.88, 0.96], ["In", 0.55, 2.47, -3.44], ["In", 0.59, -3.44, 2.47], ["Al", -2.48, -3.47, -0.48], ["Al", -2.49, -0.5, -3.47], ["Al", 3.52, 2.49, -0.47], ["Al", 3.52, -0.5, 2.5]], "0": [["As", 1.83, 1.5, 1.55], ["As", -1.75, 1.52, -1.64], ["As", -1.7, -1.69, 1.54], ["As", 1.75, -1.64, -1.55], ["In", 0.07, 2.85, 2.88], ["In", 0.03, 2.85, -2.96], ["Al", -2.94, -0.11, 2.9], ["Al", -2.95, 2.89, -0.04], ["In", 0.07, -3.02, 2.89], ["Al", 3.04, 2.89, -0.02], ["Al", -2.95, -0.08, -2.99], ["In", 0.03, -3.01, -2.94], ["Al", 3.01, -0.11, -2.94], ["Al", 3.04, -0.08, 2.92], ["Al", -2.95, -3.06, -0.01], ["Al", 3.02, -3.04, -0.05]]}}}, "notes": {"on all the methods": ["Charges from +2 to −3 were calculated, in a supercell of 48 atoms whose images lie 10.0 Å apart. There, at one mean-value k-point, away from Γ, VASP relaxed 88 defect structures with PBEsol, and then, with r²SCAN, the best at each charge that the defect held. A relaxation stops, often at its first step in the second functional, once it is predicted to gain under 4 meV more in the first or 8 meV in the second (16 after its first step), and that gain is counted. One that runs out of steps may have up to 50 meV left. The size correction (after Kumagai and Oba) uses a static permittivity of 11.2. Of the structures in PBEsol, 48 began from random distortions, at charges of +2, +1, 0 and −1. Where PBEsol left other forms near the best there, the lowest few were relaxed in r²SCAN too. Last, 13 in PBEsol began from the best structure of a nearby charge. That stage found no clearly lower state that is counted. Since the first supercell's size can decide between close structures, four more of them, at charges of +1 and 0, were relaxed in r²SCAN in a larger one too. No clearly lower state came of that.", "Only the nearest neighbours are listed, so longer bonds may be left out.", "Every value leaves out spin–orbit coupling, which in r²SCAN narrows the host's gap by 0.10 eV (5%).", "The host was relaxed with its symmetry kept. On a coarser k-mesh that both codes took, VASP's gap with the supercell's PAW files differs from our DFT code's in HSE06 by +0.001 eV (+0.0%), and in DD-RSH-CAM by +0.015 eV (+0.7%).", "DD-RSH-CAM's share of exact exchange comes from the electronic permittivity in r²SCAN, and wasn't made self-consistent. Fitted to the screening in the random-phase approximation on r²SCAN's bands, its inverse range is 1.19 Å⁻¹.", "The search can still miss a lower structure. In 91 settled defects of a random sample, twelve further random starting structures at each charge that they held lowered the least energy at some Fermi level by over 0.1 eV in 11, in r²SCAN's first supercell. The median of those falls was 0.4 eV (17% of the gap), and the largest 1.9 eV. Counting unstable charges too, 27 of 424 states fell by over 0.1 eV. This record's values include no such further random structures.", "To scale any error here, 0.1 eV is 4.6% of this crystal's gap in HSE06. The tests and other runs of ours that the methods' notes cite mostly used earlier builds of the programs."], "on r²SCAN": ["Aligned by the mean electrostatic potential, HSE06's valence-band top lies 0.21 eV below r²SCAN's, and its conduction-band bottom 0.07 eV above r²SCAN's, whose gap is 1.87 eV with the supercell's settings. Unless it is said below, a deep level stays put while those edges move, so its depth changes by that edge's shift.", "With r²SCAN, VASP also relaxed the states that are stable or nearly so in a larger supercell, of 96 atoms whose images lie 14.2 Å apart, and corrected them likewise. That changed their energies by 0.00 eV at +1, +0.04 eV at 0 and +0.07 eV at −1. The results include those changes, while the structures and the relaxation that follows a capture are the first cell's. Any other charge takes the change of the nearest one that was repeated. Counting from the valence-band top, the first cell alone gave (+1/0) at 0.20 eV.", "No negative state was found to be stable in the gap (though the crossing (0/−1) lies only 0.22 eV inside the conduction band).", "At a charge of +1, it has 4 As at 2.73 to 3.06 Å, where Al had 4 As at 2.47 Å, and lies 0.8 Å off the site. At a charge of 0, with one unpaired electron and 97% of the atoms' spin on one Ce, it has 4 As at 2.83 to 2.86 Å, where Al had 4 As at 2.47 Å.", "These energies put the crystal 11 meV per atom above its competing phases of other formulas, which is within the functional's error, so it is taken as level with them, which narrows the chemical potentials' range or fixes them.", "Of that relaxation, 0.04 eV is the correction for the cell's size, mostly for the ions' polarisation beyond it. The motion and its forces are only those within the cell. By the forces that set off that motion, the phonons' mean energy is 19 meV. That makes the band 0.17 eV wide at half its height in the cold, and 0.28 eV at 300 K. The two states' parabolas cross 2.5 eV up, which is the classical barrier to capture without light. Any error in HSE06's gap passes into these energies. Stiff modes rule the phonons' mean energy, and far softer ones the atoms' motion, so that Huang–Rhys factor can't be trusted. This isn't the light of a transition within Ce's own d or f shells, which wasn't calculated. In our tests of an earlier version of this method in GaN, emission peaks were 0.15 to 0.9 eV too low, or 4 to 26% of its gap.", "Where Ce has a partly filled d or f shell, its levels are less sure, since r²SCAN misplaces such a shell. Spin–orbit coupling is left out, though it is strong in the f shell of Ce.", "With the Fermi level at the valence-band top, the formation energy is 10.15 eV at a charge of −3. By these runs that charge is never stable, and in a larger cell the defect may not keep it.", "At a charge of +2, where it isn't stable, the last carriers may be the band's own, which only so small a cell holds near the defect.", "The chemical potentials rest on energies at 0 K in r²SCAN, by our DFT code, of the elements, the host and any competing phases, each relaxed within its symmetry and searched for lower magnetic states in small cells. Those phases were picked from lists of known and predicted crystals by earlier calculations and learned potentials' estimates, so one may have been missed. Unmeasured cells that seem to be only the host with a little of the guest weren't counted.", "The formation energy depends only on the difference between the two chemical potentials, and other pairs may give the same."], "on HSE06": ["Our DFT code then relaxed the perfect cell and six of the defect's structures in HSE06, on the same lattice. The perfect cell's atoms moved by up to 0.01 Å, which gained 0.00 eV, and the defect's structures were given the same moves beforehand. The valence-band top and the gap of 2.15 eV are HSE06's by our DFT code for the crystal's own cell, whose atoms were relaxed likewise, but on a k-mesh and with its symmetry kept. That hardly changed the gap.", "At each structure's end our DFT code searched for a lower electronic state, with the net spin free. The atoms were held in that search, so it can miss a state that is lower only once they have moved. At a charge of +1 the state that counts is that search's, with opposed moments and no net spin, and lies 0.37 eV below the state with no net spin from which the search began, which is part of its gain on relaxing.", "With r²SCAN, VASP also relaxed the states that are stable or nearly so in a larger supercell, of 96 atoms whose images lie 14.2 Å apart, and corrected them likewise. That changed their energies by 0.00 eV at +1, +0.04 eV at 0 and +0.07 eV at −1. HSE06 wasn't run in that cell, and its energies at those charges are given the same changes. Any other charge takes the change of the nearest one that was repeated.", "The defect is neutral at every Fermi level, with no level found in the gap. No positive state was found to be stable in the gap (though the crossing (+1/0) lies only 0.07 eV inside the valence band). No negative state was found to be stable in the gap (though the crossing (0/−1) lies only 0.29 eV inside the conduction band).", "Counting from the valence-band top, the study from r²SCAN's energies, in the same gap, has (+1/0) at 0.24 eV.", "At a charge of 0, with one unpaired electron and 99% of the atoms' spin on one Ce, it has 4 As at 2.83 Å, where Al had 4 As at 2.47 Å.", "At a charge of +1 it can rearrange, but the best such structure that was found misses being stable by 0.07 eV where it comes nearest: it has 4 As at 2.78 to 2.92 Å, where Al had 4 As at 2.47 Å, and lies 0.6 Å off the site, and one As atom has moved 0.7 Å away from the defect's site.", "The defect's own relaxation in HSE06 gained 0.13 eV at +2, 0.47 eV at +1, 0.01 eV at 0, 0.05 eV at −1, 0.02 eV at −2 and 0.02 eV at −3.", "Where Ce has a partly filled d or f shell, its levels are less sure, since its starting structures and spins come from semilocal functionals, and a hybrid too can misplace such a shell. Spin–orbit coupling is left out, though it is strong in the f shell of Ce."], "on DD-RSH-CAM": ["Our DFT code then relaxed the perfect cell and six of the defect's structures in DD-RSH-CAM, on the same lattice. The perfect cell's atoms hardly moved. The valence-band top and the gap of 2.26 eV are DD-RSH-CAM's by our DFT code for the crystal's own cell, whose atoms were relaxed likewise, but on a k-mesh and with its symmetry kept. That hardly changed the gap. DD-RSH-CAM's share of exact exchange falls from 100% at short range to 11% at long range, which is the inverse of the crystal's electronic permittivity, and is half way between at 0.4 Å.", "At each structure's end our DFT code searched for a lower electronic state, with the net spin free. The atoms were held in that search, so it can miss a state that is lower only once they have moved. At a charge of +1 the state that counts is that search's, with two unpaired electrons, and lies 0.51 eV below the state with no net spin from which the search began, which is part of its gain on relaxing.", "With r²SCAN, VASP also relaxed the states that are stable or nearly so in a larger supercell, of 96 atoms whose images lie 14.2 Å apart, and corrected them likewise. That changed their energies by 0.00 eV at +1, +0.04 eV at 0 and +0.07 eV at −1. DD-RSH-CAM wasn't run in that cell, and its energies at those charges are given the same changes. Any other charge takes the change of the nearest one that was repeated.", "The defect is neutral at every Fermi level, with no level found in the gap. No positive state was found to be stable in the gap (though +1 misses by under 0.01 eV). No negative state was found to be stable in the gap (though the crossing (0/−1) lies only 0.19 eV inside the conduction band).", "Counting from the valence-band top, the study from r²SCAN's energies, in HSE06's gap of 2.2 eV, has (+1/0) at 0.24 eV.", "At a charge of 0, with one unpaired electron and 99% of the atoms' spin on one Ce, it has 4 As at 2.83 Å, where Al had 4 As at 2.47 Å.", "The defect's own relaxation in DD-RSH-CAM gained 0.16 eV at +2, 0.71 eV at +1, 0.00 eV at 0, 0.03 eV at −1, 0.02 eV at −2 and 0.02 eV at −3.", "Where Ce has a partly filled d or f shell, its levels are less sure, since its starting structures and spins come from semilocal functionals, and a hybrid too can misplace such a shell. Spin–orbit coupling is left out, though it is strong in the f shell of Ce."]}, "run_times": ["HSE06 single point, with a search for lower states, in our DFT code (48 atoms): 124 s on 8 vCPUs (AMD EPYC).", "HSE06 relaxation, with a search for lower states, in our DFT code, 7 runs (48 atoms): 80 to 4,616 s each on 8 vCPUs (AMD EPYC, Intel Xeon).", "HSE06 band edges of the host in our DFT code, 2 runs (8 atoms): 7 to 12 s each on 16 vCPUs (AMD EPYC).", "HSE06 relaxation of the host's own cell in our DFT code (8 atoms): 13 s on 8 vCPUs (AMD EPYC).", "DD-RSH-CAM single point, with a search for lower states, in our DFT code (48 atoms): 121 s on 8 vCPUs (AMD EPYC).", "DD-RSH-CAM relaxation, with a search for lower states, in our DFT code, 7 runs (48 atoms): 56 to 9,934 s each on 8 vCPUs (AMD EPYC, Intel Xeon).", "DD-RSH-CAM band edges of the host in our DFT code, 2 runs (8 atoms): 8 to 15 s each on 16 vCPUs (AMD EPYC).", "DD-RSH-CAM relaxation of the host's own cell in our DFT code (8 atoms): 19 s on 8 vCPUs (AMD EPYC).", "HSE06 single point of a reference in our DFT code, 2 runs (1 atoms): 11 to 15 s each on 8 vCPUs (AMD EPYC).", "r²SCAN single point, with a search for lower states, in our DFT code, 3 runs (48 atoms): 37 to 917 s each on 8 vCPUs (AMD EPYC, Intel Xeon).", "r²SCAN single point of a reference in our DFT code, 2 runs (1 atoms): 2 to 6 s each on 8 vCPUs (AMD EPYC).", "G₀W₀ of the host in our DFT code (8 atoms): 47 s on 16 vCPUs (Intel Xeon).", "G₀W₀ of a doped supercell in our DFT code (48 atoms): 58 s on 16 vCPUs (Intel Xeon)."]}